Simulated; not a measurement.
{"formula": "Ti4O5", "space_group": "I4/m", "property": "phonon spectrum", "method": {"name": "harmonic phonons by finite displacements in r²SCAN+U", "program": "The DFT code for the forces and phonopy 4.13 for the interpolation, with our own scripts for the force constants and sums", "known_error": "In our tests of r²SCAN on magnetic insulators, mostly with a U, the highest optical frequency at Γ, without any longitudinal shift, was typically 1% from the measured one and at worst 35% (17 crystals), and the entropy, which lacks the spins' part, up to 22% too low (4)."}, "notes": ["The force constants are from frozen waves at 6 distinct wavevectors, on a superlattice that is at least 8 Å across. One 10.5 Å across wasn't run, since it might have passed our limits on one calculation's memory, time or number of runs.", "Its magnetic state has less symmetry than its space group, as has any distortion that comes with it, which can split modes, and where it makes two kinds of one named point, the softer is listed.", "The LO–TO splitting is from Born charges and ε∞ found by perturbation theory with PBEsol+U, on the crystal as relaxed in PBEsol+U, with a U of 4 eV on Ti, so the longitudinal modes and the highest frequency are less sure than the rest.", "The optical frequencies at Γ are without the shift of the longitudinal modes.", "On a superlattice under 10 Å across the displacements may be off by 5% or more, since it has few of the long waves on which they rest.", "The sums over the modes are given whether or not the crystal survives to each temperature, and leave out anharmonicity, thermal expansion and the spins' part.", "An instability between the calculated wavevectors could be missed, as could a weak one to a uniform strain.", "The Debye temperature is that of a Debye spectrum with the same mean frequency, and can lie far from the usual one, which rests on the sound waves.", "The dispersion's lines are in the reciprocal axes of the conventional cell, and run from Γ up to the wave that doubles the primitive cell. A point with * is interpolated, which is least sure for the lowest branches, and can make a real mode imaginary. At ζ = 0 the longitudinal modes have their shift for that direction. On a superlattice under 10 Å across, a low mode with * can be off by half or more, as one was in our test of HfVGe. The moments make some equivalent directions unlike. Each line is only one of those, and its indices don't say which.", "Wavevectors q are in the reciprocal axes of the conventional cell. After ≡ comes the shortest equivalent one.", "The remaining notes are on the crystal's structure and ground state.", "r²SCAN+U can choose the wrong magnetic order, or give one to a crystal that really has none.", "A U can give moments to a compound with one d electron that really has none, as it does the metal SrVO₃, and VO₂, whose ions really pair."], "caution": "The crystal's structure or ground state is in some doubt; see the notes after the results.", "values": {"has_imaginary_modes": false, "highest_frequency_cm-1": 657, "optical_frequencies_at_gamma_cm-1": [164, 189, 205, 222, 236, 254, 280, 286, 314, 345, 388, 390, 423, 442, 450, 453, 456, 471, 476, 488, 489, 497, 515, 581], "highest_longitudinal_frequency_at_gamma_cm-1": 657, "frequencies_at_zone_boundary_cm-1": {"q = (1/2, 1/2, 0)": [105, 138, 141, 176, 189, 205, 224, 232, 241, 246, 309, 315, 316, 408, 410, 422, 440, 453, 457, 460, 463, 487, 490, 495, 521, 558, 605], "q = (0, 0, 1) ≡ (1, 0, 0)": [139, 158, 168, 170, 171, 181, 198, 230, 243, 266, 279, 306, 332, 377, 409, 428, 439, 449, 451, 476, 478, 487, 489, 493, 498, 521, 595], "q = (1/2, 0, 1/2)": [144, 172, 198, 217, 236, 247, 253, 270, 275, 298, 309, 316, 346, 380, 409, 419, 430, 448, 460, 467, 474, 479, 497, 521, 523, 558, 601]}, "dispersion_cm-1": {"(ζ, 0, 0)": {"ζ = 0": [0, 0, 0, 164, 189, 205, 222, 242, 264, 280, 286, 314, 345, 389, 390, 432, 442, 451, 453, 456, 471, 476, 488, 489, 514, 567, 622], "ζ = 1/2*": [78, 110, 164, 183, 185, 197, 214, 219, 245, 268, 286, 311, 330, 375, 418, 425, 435, 450, 455, 464, 470, 474, 481, 495, 520, 550, 606], "ζ = 1": [139, 158, 168, 170, 171, 181, 198, 230, 243, 266, 279, 306, 332, 377, 409, 428, 439, 449, 451, 476, 478, 487, 489, 493, 498, 521, 595]}, "(ζ, ζ, 0)": {"ζ = 0": [0, 0, 0, 164, 189, 205, 222, 236, 270, 280, 286, 314, 345, 389, 390, 426, 442, 453, 456, 462, 471, 476, 488, 489, 513, 562, 624], "ζ = 1/4*": [66, 83, 141, 155, 183, 207, 223, 233, 246, 268, 296, 312, 339, 382, 423, 429, 439, 447, 454, 464, 469, 483, 483, 492, 515, 565, 613], "ζ = 1/2": [105, 138, 141, 176, 189, 205, 224, 232, 241, 246, 309, 315, 316, 408, 410, 422, 440, 453, 457, 460, 463, 487, 490, 495, 521, 558, 605]}, "(0, 0, ζ)": {"ζ = 0": [0, 0, 0, 164, 189, 205, 222, 235, 254, 280, 286, 321, 345, 388, 390, 423, 442, 450, 453, 456, 471, 481, 488, 497, 515, 581, 657], "ζ = 1/2*": [123, 135, 183, 224, 241, 245, 251, 276, 299, 308, 316, 323, 342, 368, 397, 410, 445, 446, 468, 469, 476, 486, 497, 513, 525, 573, 588], "ζ = 1": [139, 158, 168, 170, 171, 181, 198, 230, 243, 266, 279, 306, 332, 377, 409, 428, 439, 449, 451, 476, 478, 487, 489, 493, 498, 521, 595]}}, "density_of_states": {"bin_width_cm-1": 40, "percent_of_modes": [0, 0, 1, 4, 8, 10, 10, 10, 4, 4, 9, 17, 13, 4, 4, 1, 0]}, "mean_frequency_cm-1": 361, "mean_frequency_by_element_cm-1": {"Ti": 271, "O": 432}, "debye_temperature_of_the_mean_frequency_K": 692, "widest_gap_cm-1": 17, "branch_groups": [{"branches": 13, "range_cm-1": [0, 349], "kinetic_energy_percent": {"Ti": 78, "O": 22}}, {"branches": 14, "range_cm-1": [366, 657], "kinetic_energy_percent": {"O": 86, "Ti": 14}}], "zero_point_energy_meV_per_atom": 67.1, "vibrational_free_energy_meV_per_atom": {"50 K": 67, "100 K": 66, "200 K": 60, "298 K": 47, "600 K": -30, "1000 K": -188}, "vibrational_entropy_J_per_K_mol_atoms": {"50 K": 0.4, "100 K": 2.5, "200 K": 9.6, "298 K": 16.4, "600 K": 31.5, "1000 K": 43.7}, "isochoric_heat_capacity_J_per_K_mol_atoms": {"50 K": 1.2, "100 K": 5.9, "200 K": 14.7, "298 K": 19.2, "600 K": 23.3, "1000 K": 24.3}, "isochoric_specific_heat_at_298_K_J_per_g_K": 0.637, "mean_on_site_force_constant_N_per_m": {"Ti": 238, "O": 187}, "rms_displacement_along_one_axis_at_298_K_Å": {"Ti": 0.061, "O": 0.069}, "rms_displacement_along_one_axis_at_0_K_Å": {"Ti": 0.039, "O": 0.052}, "rms_displacement_by_axis_at_298_K_Å": {"Ti": {"c": 0.062, "perpendicular to c": 0.061}, "O": {"c": 0.07, "perpendicular to c": 0.068}}}, "structure": {"cell": {"a": 6.704, "c": 4.228}, "sites": [["Ti", "8h", 0.1054, 0.2852, 0], ["O", "2a", 0, 0, 0], ["O", "8h", 0.187, 0.59, 0]], "relaxed_in": "r²SCAN+U (U = 1.4 eV on Ti)", "starting_structure": "a calculated one from the Materials Project"}, "ground_state": {"method": "r²SCAN+U", "program": "dft", "energy_above_hull_meV_per_atom": 10, "magnetic_order": "antiferromagnetic"}, "notes_on_the_results": {"notes": ["The zone's boundary is listed only where a wave doubles the cell. The softest mode there has 76% of its kinetic energy on Ti and 24% on O, and moves the atoms mostly along c.", "The forces are those of its calculated antiferromagnetic order at 0 K.", "The remaining notes are on the crystal's structure and ground state.", "The lowest calculated mixture of competing phases rests on the fitted energy of Ti, with which that metal's compounds are usually off by 0.1 eV for each of its atoms, and seldom by over 0.3. Alloys and other metal-rich compounds of Ti are left out in r²SCAN+U, and one of them might lower the mixture.", "In its magnetic order, a distortion strains the crystal by up to 1.7% and shifts atoms by up to 0.03 Å, which is averaged out in the structure that is given."]}, "run_times": {"this_property": ["r²SCAN+U single point, 81 runs (spin-polarised): from 16 s (9 atoms, 600 k-points) to 2.2 min (18 atoms, 300 k-points) on 16 vCPUs, summing to 72 min.", "PBEsol+U single point, 5 runs (9 atoms, spin-polarised): from 8 s (48 k-points, light settings) to 33 s (384 k-points) on 4 vCPUs (AMD EPYC), summing to 73 s.", "PBEsol+U search for the lowest filling of the orbitals, 2 runs (9 atoms, 36 k-points, spin-polarised, light settings): 7 to 19 s each on 4 vCPUs (AMD EPYC).", "PBEsol+U relaxation (9 atoms, 96 k-points, spin-polarised, 12 steps): 37 s on 4 vCPUs (AMD EPYC).", "PBEsol+U single point with band energies (9 atoms, 384 k-points, bands at 186 k-points, spin-polarised): 33 s on 16 vCPUs (Intel Xeon).", "PBEsol+U single point with band energies (9 atoms, 384 k-points, bands at 51 k-points, spin-polarised): 26 s on 4 vCPUs (AMD EPYC).", "PBEsol+U DFPT permittivity and Born charges with their ground state (9 atoms, 160 k-points, 640-point k-mesh for the field's response in a reduced basis, 1,024-point k-mesh for the sum of the electric susceptibility, spin-polarised): 2.4 min on 16 vCPUs (AMD EPYC).", "phonopy, phonon spectrum and thermal properties from given force constants (9 atoms): 5 s on 4 vCPUs (AMD EPYC).", "phonopy, phonon density of states from given force constants (9 atoms): 4 s on 4 vCPUs (AMD EPYC).", "phonopy, phonon dispersion from given force constants (9 atoms): 2 s on 4 vCPUs (AMD EPYC).", "Together these used 20 vCPU-hours."]}}